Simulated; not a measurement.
{"formula": "Li4SrP2", "space_group": "R-3m", "property": "dielectric response", "method": {"name": "r²SCAN perturbation theory, at 0 K", "program": "dft", "known_error": "In our tests against measurements, in r²SCAN, electronic permittivities of main-group and closed-shell compounds were typically 4% too high (65 crystals), and static ones under 20 were 4% off (85, mostly measured at room temperature)."}, "notes": ["In our tests on crystals that have gaps under 1.5 eV and no Pb or Bi, the electronic permittivity was up to 40% off.", "The indices and the reflectance, at normal incidence, hold well below the gap and above the vibrations, and the polarisability is by Clausius and Mossotti's relation. A single permittivity is a mean over directions, and the single index and the reflectance follow from the mean electronic permittivity. The principal indices are listed lowest first, and the birefringence is their spread.", "Tensors have x along a and y in the plane of a and b, and a Born tensor is that of the atom at its site's listed position, with a row for each direction of the field. An element's sites are numbered in the structure's order.", "The listed frequencies are harmonic, at Γ and transverse, with each degenerate set given once. Stability away from Γ wasn't calculated.", "The remaining notes are on the crystal's structure and ground state.", "The gap in r²SCAN is typically 20 to 30% too narrow, by our tests."], "caution": "Some of these results are doubtful; see the notes after them.", "structure": {"cell": {"a": 4.284, "c": 23.526}, "sites": [["Li", "6c", 0, 0, 0.1377], ["Li", "6c", 0, 0, 0.4298], ["Sr", "3a", 0, 0, 0], ["P", "6c", 0, 0, 0.2458]], "relaxed_in": "r²SCAN", "starting_structure": "a calculated one from the Materials Project"}, "values": {"static_permittivity": 14.7, "electronic_permittivity": 6.67, "ionic_permittivity": 8.01, "refractive_index": 2.58, "principal_refractive_indices": [2.536, 2.536, 2.674], "birefringence": 0.138, "reflectance_below_the_gap": 0.195, "electronic_polarisability_Å3_per_formula_unit": 19.5, "static_permittivity_tensor": [[13.2, 0, 0], [0, 13.2, 0], [0, 0, 17.6]], "electronic_permittivity_tensor": [[6.43, 0, 0], [0, 6.43, 0], [0, 0, 7.15]], "born_charges_e": [{"site": "Li1", "mean": 0.87, "tensor": [[0.81, 0, 0], [0, 0.81, 0], [0, 0, 0.97]]}, {"site": "Li2", "mean": 0.88, "tensor": [[0.98, 0, 0], [0, 0.98, 0], [0, 0, 0.66]]}, {"site": "Sr", "mean": 2.4, "tensor": [[2.22, 0, 0], [0, 2.22, 0], [0, 0, 2.77]]}, {"site": "P", "mean": -2.94, "tensor": [[-2.91, 0, 0], [0, -2.91, 0], [0, 0, -3.02]]}], "infrared_active_frequencies_cm-1": [119, 163, 250, 276, 391, 447], "permittivity_that_each_adds": [1.78, 3.03, 0.07, 2.38, 0.37, 0.38], "other_optical_frequencies_cm-1": [141, 209, 305, 326, 376, 453], "highest_polar_longitudinal_frequency_cm-1": 475}, "ground_state": {"method": "r²SCAN", "program": "dft", "energy_above_hull_meV_per_atom": 0, "magnetic_order": "none"}, "notes_on_the_results": {"notes": ["The k-mesh may be coarse for the vibrations. It wasn't refined further, since a small error in their forces would change the static permittivity by under 4%.", "Of the 8.01 that the ions add to the mean permittivity, 3.03 comes from the vibration at 163 cm⁻¹ (kinetic energy 59% P and 38% Sr), 2.38 from that at 276 cm⁻¹ (74% Li and 26% P) and 1.78 from that at 119 cm⁻¹ (50% Sr, 32% P and 17% Li). The polar vibrations' mean frequency, weighted by what each adds and taken over inverse squares, is 170 cm⁻¹.", "The lowest optical vibration's kinetic energy is 50% Sr, 32% P and 17% Li, and the highest one's 92% Li.", "The structure's symmetry forbids piezoelectricity."]}, "run_times": {"this_property": ["r²SCAN DFPT Γ-point phonons, permittivity and Born charges with their ground state (7 atoms, 196 k-points, further k-points of its own for the field's response): 18 s on 16 vCPUs (AMD EPYC)."]}}